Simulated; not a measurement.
{"material": "amorphous Ti₆₂Bi₁₇Te₂₁ oxide", "nominal_atomic_percent": {"Bi": 5.83, "O": 65.69, "Te": 7.2, "Ti": 21.27}, "how_its_cells_were_made": "The learned potential PET-MAD-S 1.6 cooled 6 melts of about 99 atoms (starting temperature 3000 to 3300 K) at 65 to 73 K/ps, with its pressure corrected to DFT's, to 45% of their starting temperature, and then to 300 K in a few ps. VASP, in r²SCAN+rVV10 without spin, then relaxed each glass's atoms and volume at 0 K. Springs kept the hot anions from pairing. So fast a quench leaves more disorder than a real glass has, and the composition may really crystallise or unmix.", "cell": "Number 1 of 6. One cell's values scatter about the glass's.", "atoms_in_the_cell": {"Bi": 6, "O": 65, "Te": 7, "Ti": 21}, "structure": {"method": "A learned potential's quench, last relaxed in r²SCAN+rVV10 by our DFT code.", "cubic_cell_side_angstrom": 11.07, "positions_angstrom": {"Bi": [[0.86, 1.27, 8.09], [6.75, 8.61, 1.05], [5.58, 7.22, 9.0], [5.24, 4.95, 3.8], [2.01, 8.69, 9.72], [5.32, 10.81, 8.73]], "O": [[6.06, 9.06, 9.88], [10.0, 6.27, 0.46], [9.64, 1.88, 3.39], [6.3, 0.78, 4.01], [10.43, 10.41, 1.95], [2.11, 2.09, 10.06], [10.7, 0.13, 6.54], [0.67, 0.7, 4.02], [1.86, 6.62, 8.88], [8.01, 3.38, 8.23], [8.95, 10.06, 4.65], [3.33, 10.93, 6.38], [10.93, 7.28, 6.86], [9.15, 4.83, 3.0], [9.3, 9.13, 7.14], [10.6, 2.36, 9.5], [5.71, 3.85, 10.57], [4.84, 8.52, 5.52], [8.65, 1.52, 5.67], [3.93, 1.7, 0.67], [3.84, 3.65, 6.01], [2.51, 10.19, 1.51], [6.79, 3.72, 4.59], [1.51, 9.37, 7.64], [6.87, 10.29, 6.39], [0.22, 3.42, 4.55], [7.23, 6.56, 10.6], [3.3, 1.51, 3.67], [0.83, 10.79, 10.53], [1.41, 4.8, 6.49], [1.66, 1.91, 5.97], [5.92, 1.99, 6.65], [9.24, 0.28, 10.68], [2.54, 7.41, 6.01], [3.55, 10.74, 9.99], [9.22, 7.32, 4.76], [7.4, 2.17, 1.91], [8.67, 8.84, 0.03], [3.17, 4.18, 0.64], [8.39, 4.11, 0.46], [1.5, 1.79, 1.5], [0.26, 9.04, 4.81], [2.73, 9.77, 4.27], [4.37, 2.16, 8.65], [7.37, 10.52, 1.78], [1.78, 6.89, 0.59], [6.45, 0.85, 10.24], [10.82, 8.47, 10.03], [2.57, 4.15, 3.5], [6.65, 6.62, 4.42], [0.09, 7.8, 2.48], [10.31, 2.53, 1.15], [4.93, 9.38, 2.56], [4.95, 3.23, 2.52], [4.04, 8.69, 8.11], [10.53, 2.72, 6.98], [7.18, 7.67, 6.69], [3.44, 4.44, 9.14], [8.93, 6.7, 8.59], [9.09, 5.19, 6.45], [8.38, 7.9, 2.53], [6.58, 5.53, 2.13], [0.86, 4.6, 10.65], [4.1, 6.81, 10.48], [8.31, 0.57, 8.26]], "Te": [[9.67, 4.15, 7.96], [6.65, 8.72, 5.18], [0.4, 6.17, 1.65], [5.02, 3.48, 7.45], [3.15, 8.88, 2.67], [8.14, 1.63, 9.83], [6.12, 0.8, 2.12]], "Ti": [[2.7, 5.56, 10.38], [9.84, 8.87, 3.69], [10.97, 1.07, 2.37], [1.48, 6.49, 7.08], [6.86, 4.98, 0.39], [8.88, 3.27, 2.08], [3.23, 2.9, 2.27], [4.06, 3.05, 10.42], [9.33, 7.36, 10.25], [0.61, 2.89, 10.91], [2.51, 0.49, 0.14], [1.95, 3.64, 5.2], [2.48, 0.52, 4.83], [0.0, 9.26, 6.55], [10.24, 10.02, 0.11], [8.18, 6.37, 3.47], [10.58, 1.89, 5.14], [8.63, 10.84, 6.6], [8.98, 7.04, 6.79], [6.96, 2.05, 5.16], [3.34, 9.07, 6.47]]}}, "density": {"method": "The volume that VASP's r²SCAN+rVV10 gave after the learned potential's quench.", "known_error": "It was 4% from the measured density (root mean square) in 45 oxide glasses and dense films.", "g_per_cm3": 5.13}, "thermal_conductivity": {"method": "Calculated by the harmonic theory of Allen and Feldman, in r²SCAN+rVV10 without spin, by our plane-wave PAW DFT code. That relaxed the cell's atoms again at its volume, to 0.003 eV/Å, and found its force constants by perturbation theory, at 500 eV and Γ. They were interpolated to 4×4×4 wavevectors, with the long-ranged forces of the Born charges. A mode's diffusivity sums its couplings to the others by the heat flux, and we gave that sum's delta function a Gaussian's standard deviation of 1.1 meV, which is four spacings of the lower half of the modes. The modes have Bose–Einstein statistics, and the structure is frozen at every temperature. Anharmonicity, the long free paths of sound waves, any electrons' heat and a film's interfaces are left out.", "known_error": "It usually reads low, and it failed its check on films. For about 55 bulk oxide glasses at room temperature, it gave a median 0.8 of the measured value, and 0.65 to 1.1 for eight in ten. About a quarter of those were measured as diffusivities, which we multiplied by our own heat capacities. For 19 oxide and nitride films the median was 0.8 too, but that range was 0.5 to 1.6, and it predicted the changes between one laboratory's films no better than assuming none. In–Zn and In–Ga–Zn oxides read 0.45 to 0.75, and no oxide of Hf or Zr could be checked. Other temperatures are nearly unchecked, and the cold values can be much lower still, as Si₃N₄'s was at 100 K.", "at_300_k_w_per_m_k": 0.747, "along_x_y_and_z_at_300_k_w_per_m_k": [0.704, 0.771, 0.768], "by_temperature_w_per_m_k": {"100 K": 0.372, "150 K": 0.514, "200 K": 0.617, "250 K": 0.692, "300 K": 0.747, "400 K": 0.819, "500 K": 0.859, "600 K": 0.884}}, "dielectric_response": {"method": "Perturbation theory in r²SCAN+rVV10 by our DFT code, on a shifted 2×2×2 mesh, with the ions' part from the harmonic modes at Γ. One soft mode can dominate that part in a cell.", "known_error": "These weren't themselves checked against measurements. In 356 oxide cells both constants were a median 2% above those of a method in VASP, whose static constant erred by about 25% against measured oxides. That one was 1.6 to 1.8 times too high for five of nine films with much La or Zr, and only 0.4 to 0.6 of the four highest measured constants, those of Nb₂O₅, SrTa₂O₆, LaLuO₃ and a bismuth borate.", "electronic_dielectric_constant": 5.0, "static_dielectric_constant": 28.8, "mean_born_charges_e": {"Bi": 4.53, "O": -2.52, "Te": 4.42, "Ti": 5.04}}, "run_times": ["r²SCAN+rVV10 relaxation, perturbation theory with a field and Allen–Feldman sums in our DFT code (99 atoms): 606 s on 16 vCPUs (AMD EPYC)."]}